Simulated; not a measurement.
{"formula": "La3CuAl2O9", "space_group": "P-3m1", "property": "orbital make-up of the electronic states", "method": {"name": "r²SCAN, with Löwdin's projections of the states", "program": "our DFT code", "known_error": "In our tests on 61 crystals, our DFT code and VASP agreed within 0.05 eV on a centre and 1 point on a share nine times in ten, but another choice of orbitals often changes a share by 10 to 60% of itself, and typically moves a centre by 0.1 eV, or by 0.3 for an early metal's d and 0.7 for a metal's p."}, "notes": ["Our DFT code projects the states on free atoms' orbitals, made orthogonal by Löwdin's method, and our own script averages over energy, so counts and shares are approximate.", "A shell's centre is the mean energy of the middle 80% of its filled states, over all its element's atoms, and its marks are the means around their 10% and 90% points. Its count includes its share of the bonds, so a formally empty shell has one too.", "What a shell has below the lowest energy that is counted, as in the 2s bands of N, O and F, is left out, so its count can be short.", "Energies are from the valence-band top, and states are counted down to −12 eV. A shell may have gaps between its marks, so its centre is a mean and needn't be a level. Weight in a distant band can pull a mark far out, and the centre too.", "The shares of the highest filled and the lowest empty state are means over any states that are degenerate with them. Those within 0.3 eV can differ, since a flatter band nearby can outweigh that state.", "The rest of the states lies in shells that aren't named, such as most elements' outer s, or in no orbital, as between the atoms. Most metals' empty p shells aren't projected on, so their neighbours' counts and shares take in part of that weight.", "The d shell of La is wide enough to take in part of the neighbours' states, so its weight in the filled states can be too high.", "The f shell of La is empty in the free atom, so its count is mixed in from other states, and its weight in the filled states depends much on the projection.", "The remaining notes are on the crystal's structure and ground state.", "r²SCAN can choose the wrong magnetic order, or give one to a crystal that really has none."], "caution": "The crystal's structure or ground state is in some doubt; see the notes after the results.", "values": {"filled_shells": {"La 5d": {"electrons_per_atom": 1.1, "centre_eV": -2.88, "lower_mark_eV": -5.0, "upper_mark_eV": -1.2}, "La 4f": {"electrons_per_atom": 0.2, "centre_eV": -1.87, "lower_mark_eV": -4.4, "upper_mark_eV": -0.7}, "Cu 3d": {"electrons_per_atom": 8.8, "centre_eV": -3.8, "lower_mark_eV": -5.7, "upper_mark_eV": -1.2}, "Al 3p": {"electrons_per_atom": 0.6, "centre_eV": -4.29, "lower_mark_eV": -5.9, "upper_mark_eV": -1.9}, "O 2p": {"electrons_per_atom": 5.0, "centre_eV": -2.49, "lower_mark_eV": -5.2, "upper_mark_eV": -0.7}}, "shares_within_0.3_eV_of_the_valence_band_top_percent": {"O 2p": 79, "Cu 3d": 16, "La 5d": 1, "Al 3p": 1, "the rest": 3}, "shares_within_0.3_eV_of_the_conduction_band_bottom_percent": {"Cu 3d": 48, "O 2p": 43, "Al 3p": 1, "La 5d": 1, "the rest": 6}, "shares_of_the_highest_filled_state_percent": {"O 2p": 81, "Cu 3d": 16, "the rest": 3}, "shares_of_the_lowest_empty_state_percent": {"Cu 3d": 52, "O 2p": 37, "Al 3p": 2, "the rest": 8}}, "structure": {"cell": {"a": 5.387, "c": 6.606}, "sites": [["La", "1a", 0, 0, 0], ["La", "2d", "1/3", "2/3", 0.3396], ["Cu", "1b", 0, 0, 0.5], ["Al", "2d", "1/3", "2/3", 0.8409], ["O", "3e", 0.5, 0, 0], ["O", "6i", 0.1701, 0.8299, 0.6707]], "relaxed_in": "r²SCAN", "starting_structure": "a calculated one from the Alexandria database"}, "ground_state": {"method": "r²SCAN", "program": "our DFT code", "energy_above_hull_meV_per_atom": 45, "magnetic_order": "antiferromagnetic"}, "notes_on_the_results": {"notes": ["The remaining notes are on the crystal's structure and ground state.", "A non-collinear magnetic order, of which none was calculated, is likely to be lower.", "Without a U, the gap in r²SCAN of a compound with moments on an open d shell can be several times too narrow."]}, "run_times": {"this_property": ["Our DFT code, r²SCAN single point with density of states (30 atoms, 60 k-points, 594-point k-mesh for the density of states, spin-polarised): 87 s on 16 vCPUs (AMD EPYC)."]}}